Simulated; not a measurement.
{"formula": "LaYAg", "space_group": "I4mm", "property": "optical response and colour of a metal", "method": {"name": "r²SCAN", "program": "dft", "known_error": "In our tests on 21 metals, its reflectance near 633 nm missed the measured one by 4 percentage points in the median, but by 19 to 28 in copper, TiN and AuAl₂, and in an earlier test by 38 in VN."}, "notes": ["The spectrum is that of independent particles, without local fields or spin–orbit coupling. The free electrons' damping isn't calculated, but taken as 0.1 eV. The transitions between bands are smeared by 0.1 eV, and their lifetimes, which would smooth peaks and dips, are left out.", "A reflectance is a flat surface's at normal incidence, and the colour is that of its mirror reflection in daylight. They and ε are means over polarisations. The film is free-standing and has that mean ε, and the sunlight is AM1.5G. The sphere is far smaller than the wavelength, and a value for a range is a mean over photon energy.", "r²SCAN puts the filled d bands of Ag too high, so any transitions from them begin too low, in a true metal by some tenths of an eV. These are the figures of the magnetic order that is given, and can change much with that order. The plasma energy and colour can be far off if the moments are false. r²SCAN misplaces the f levels of La, so the transitions from or to them are unreliable.", "The lowest plasmon is taken as the first energy at which ε₁ rises through zero with an ε₂ under 2, or under 5 if that zero is sharp. The strongest peak of energy loss can lie far higher. Over 8 eV ε₁ often grazes zero, so the plasmon can be many eV wide, and another zero could have counted. Its energy hasn't been tested against measurement.", "The remaining notes are on the crystal's structure and ground state.", "r²SCAN can give a metal moments that are too large, or that the real one lacks, and can choose the wrong order."], "structure": {"cell": {"a": 3.714, "c": 12.732}, "sites": [["La", "2a", 0, 0, 0], ["Y", "2a", 0, 0, 0.2924], ["Ag", "2a", 0, 0, 0.666]], "relaxed_in": "r²SCAN", "starting_structure": "a calculated one from the Alexandria database"}, "values": {"unscreened_plasma_energy_of_free_electrons_eV": 3.61, "least_unscreened_plasma_energy_over_polarisations_eV": 2.41, "polarisation_of_plasmon_and_onset": "across c", "lowest_plasmon_eV": 10.87, "interband_onset_eV": null, "reflectance_percent": {"450 nm": 54, "550 nm": 58, "633 nm": 61, "650 nm": 61}, "permittivity_at_633_nm": {"ε1": -6.9, "ε2": 19}, "interband_ε2": {"0.5 eV": 29, "0.75 eV": 32, "1 eV": 33, "1.25 eV": 26, "1.5 eV": 24, "2 eV": 18, "3 eV": 8.9, "5 eV": 4.6}, "plasmonic_quality_−ε1/ε2_at_633_nm": 0.35, "colour_CIELAB": {"L*": 81, "a*": 1, "b*": 4, "C*": 4}, "sunlight_absorbed_by_an_opaque_piece_percent": 41, "daylight_through_a_10_nm_film_percent": 28, "width_of_hyperbolic_range_eV": 0.0, "absorption_of_a_small_sphere_in_water_um2_per_um3": {"400 to 700 nm": 21, "700 to 1350 nm": 5.5}, "mean_interband_ε2_from_800_to_2500_nm": 29}, "ground_state": {"method": "r²SCAN", "program": "dft", "energy_above_hull_meV_per_atom": 40, "magnetic_order": "ferromagnetic"}, "notes_on_the_results": {"notes": ["The free electrons' plasma energy is 3.61 eV (4.1 across c and 2.4 along c). The plasmon is given for light polarised across c, where the crystal conducts best. That polarisation's ε₁ first rises through zero at 1.44 eV, but with an ε₂ of 19 that is too damped to count as a plasmon. The lowest zero that is sharp, or has little loss, is the plasmon at 10.87 eV.", "Up to 8 eV, the mean ε₂ of the transitions between bands has local peaks of 33 at 0.9 eV and 4.5 at 6.6 eV. For light polarised across c, the ε₂ of the transitions between bands is already over 1 at 0.3 eV, the lowest energy that is looked at, so no onset is given. A clear window, in which it stays under 1 just above the plasmon, is looked for only where the plasmon lies under 5 eV.", "At 633 nm, by axis, ε is −3.8 + 19i across c and −13 + 21i along c. Depending on the polarisation, it reflects 57% across c and 68% along c, a contrast of 11 points.", "The absorption of a small sphere of it in water has no strong, clear peak between 0.5 and 5 eV, but rises to 87 μm² per μm³ by 5 eV. The sphere's plasmon needs ε₁ near −3.5 and a small ε₂.", "From 0.31 eV to 1.43 eV, ε₁ is negative for one polarisation and positive for another, and that is the widest of several such stretches. But to count as hyperbolic it has to be larger in size than ε₂ in both, and no such range is 0.05 eV wide. Within that stretch it comes nearest at 0.61 eV, where ε is −17 + 32i across c and 19 + 39i along c."]}, "run_times": {"this_property": ["r²SCAN single point with independent-particle optics (3 atoms, 2,700 k-points, 1,350-point k-mesh for the optics, 64 bands, k·p interpolation between the k-points, spin-polarised): 3.9 min on 4 vCPUs (Intel Xeon)."]}}